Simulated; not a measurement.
{"formula": "PtTe2I", "space_group": "C2/m", "property": "orbital make-up of the electronic states", "method": {"name": "r²SCAN+rVV10, with Löwdin's projections of the states", "program": "our DFT code", "known_error": "In our tests on 61 crystals, our DFT code and VASP agreed within 0.05 eV on a centre and 1 point on a share nine times in ten, but another choice of orbitals often changes a share by 10 to 60% of itself, and typically moves a centre by 0.1 eV, or by 0.3 for an early metal's d and 0.7 for a metal's p."}, "notes": ["Our DFT code projects the states on free atoms' orbitals, made orthogonal by Löwdin's method, and our own script averages over energy, so counts and shares are approximate.", "A shell's centre is the mean energy of the middle 80% of its filled states, over all its element's atoms, and its marks are the means around their 10% and 90% points. Its count includes its share of the bonds, so a formally empty shell has one too.", "Energies are from the Fermi level, and states are counted down to −12 eV, or −17 for Te 5s, Te 5p and I 5p. A shell may have gaps between its marks, so its centre is a mean and needn't be a level. Weight in a distant band can pull a mark far out, and the centre too.", "Densities of states are of both spins, and are converged to about 5%, except beside narrow peaks and in dips. Those at the Fermi level are averaged over about 0.1 eV, so beside a steep edge they take in its tail.", "The rest of the states lies in shells that aren't named, such as most elements' outer s, or in no orbital, as between the atoms. Most metals' empty p shells aren't projected on, so their neighbours' counts and shares take in part of that weight.", "These states are calculated without spin–orbit coupling, which would split I 5p, Pt 5d and Te 5p."], "structure": {"cell": {"a": 7.032, "b": 4.06, "c": 8.152, "beta": 106.93}, "sites": [["Pt", "2a", 0, 0, 0], ["Te", "4i", 0.2756, 0, 0.8297], ["I", "2d", 0, 0.5, 0.5]], "relaxed_in": "r²SCAN+rVV10", "starting_structure": "a calculated one from the Open Quantum Materials Database"}, "values": {"filled_shells": {"Pt 5d": {"electrons_per_atom": 8.9, "centre_eV": -3.83, "lower_mark_eV": -5.6, "upper_mark_eV": -2.0}, "Te 5s": {"electrons_per_atom": 1.9, "centre_eV": -11.51, "lower_mark_eV": -13.0, "upper_mark_eV": -5.8}, "Te 5p": {"electrons_per_atom": 3.9, "centre_eV": -3.52, "lower_mark_eV": null, "upper_mark_eV": -0.7}, "I 5p": {"electrons_per_atom": 5.3, "centre_eV": -1.91, "lower_mark_eV": -4.2, "upper_mark_eV": -0.6}}, "states_at_the_fermi_level_per_eV_per_atom": 0.43, "mean_states_per_eV_per_atom_in_ranges_from_the_fermi_level": {"−1.5 to 0 eV": 0.8, "−0.3 to 0 eV": 0.55, "0 to 0.3 eV": 0.34, "0 to 1.5 eV": 0.22}, "shares_at_the_fermi_level_percent": {"Te 5p": 53, "I 5p": 33, "Pt 5d": 7, "Te 5s": 2, "the rest": 4}, "states_at_the_fermi_level_per_eV_per_atom_of_its_element": {"Pt 5d": 0.12, "Te 5s": 0.014, "Te 5p": 0.46, "I 5p": 0.57}}, "ground_state": {"method": "r²SCAN+rVV10", "program": "our DFT code", "energy_above_hull_meV_per_atom": 7, "magnetic_order": "none"}, "notes_on_the_results": {"notes": ["Part of Te 5p lies far down, among the s bands, which pull its lower mark down to −6.1 eV, so that isn't given as a value.", "Within 1.5 eV of the Fermi level the density of states, per eV and atom and averaged over about 0.1 eV, is highest (1.08) at −1.05 eV. Within 1.5 eV of the Fermi level it is lowest (0.068) at +1.10 eV.", "The remaining notes are on the crystal's structure and ground state.", "The crystal's structure is within 0.1 Å of space group R-3m."]}, "run_times": {"this_property": ["Our DFT code, r²SCAN+rVV10 single point with density of states (4 atoms, 10×10×10 k-mesh, 19×19×19 k-mesh for the density of states): 26 s on 16 vCPUs (AMD EPYC)."]}}